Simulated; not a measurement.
{"formula": "La3Te", "space_group": "Pnma", "property": "relaxed structure and formation energy", "method": {"name": "r²SCAN+rVV10", "program": "dft"}, "notes": ["A learned potential took the relaxation's first steps, and DFT finished it. No distortion of lower symmetry was looked for, except any that an order of spins or orbitals brings, so the crystal may be unstable against one.", "The values with spin–orbit coupling rest on a further run, with no atom moved and the spins started along c. All the others leave it out.", "The hull is built from a list of measured and predicted phases of these elements, in the same method. Most of those were relaxed by a learned potential and then loosely by DFT, which in a few left the potential's cell as it was.", "The states at the Fermi level are averaged over about 0.1 eV.", "A label such as La1 counts that element's sites, in the structure's order.", "The formation energy is relative to double hcp La and trigonal Te.", "Our list of phases has no other structure of this formula, so none was compared."], "caution": "Some of these results are doubtful; see the notes after them.", "values": {"formation_energy_eV_per_atom": -0.902, "energy_above_hull_meV_per_atom": 26, "cohesive_energy_eV_per_atom": 4.7, "band_gap_eV": 0.0, "states_at_fermi_level_per_eV_per_atom": 1.15, "unenhanced_sommerfeld_coefficient_mJ_per_K2_per_mol_of_atoms": 2.72, "density_g_per_cm3": 6.73, "volume_Å3_per_atom": 33.56, "magnetic_order": "ferromagnetic", "kind_of_order_is_decided_in_this_method": false, "net_moment_μB_per_formula_unit": 0.23, "formation_energy_with_spin_orbit_eV_per_atom": -0.898, "band_gap_with_spin_orbit_eV": 0.0, "dimensions_of_bonding": 3, "is_polar": false, "nearest_neighbours_Å": {"La–Te": 3.27}, "neighbours": {"La1": "3 Te (1 at 3.27, 1 at 3.33 and 1 at 3.56 Å) and 8 La at 3.62 to 4.07 Å", "La2": "3 Te (1 at 3.27, 1 at 3.28 and 1 at 3.40 Å) and 7 La at 3.41 to 4.07 Å", "Te": "9 La at 3.27 to 3.56 Å"}, "lowest_mixture_of_other_formulas": [{"formula": "La2Te", "space_group": "I4/mmm", "share_of_atoms": 0.75, "formation_energy_eV_per_atom": -1.236, "structure_is_from": "Alexandria"}, {"formula": "La", "share_of_atoms": 0.25}], "energy_above_that_mixture_meV_per_atom": 26}, "structure": {"cell": {"a": 7.997, "b": 10.331, "c": 6.5}, "sites": [["La", "4c", 0.033, 0.25, 0.1302], ["La", "8d", 0.2065, 0.0368, 0.6107], ["Te", "4c", 0.4029, 0.25, 0.8933]], "relaxed_in": "r²SCAN+rVV10", "before_relaxation": {"source": "a calculated one from the Alexandria database", "space_group": "Pnma", "cell": {"a": 8.128, "b": 10.325, "c": 6.481}, "sites": [["La", "4c", 0.0262, 0.25, 0.1239], ["La", "8d", 0.1973, 0.0358, 0.6211], ["Te", "4c", 0.3977, 0.25, 0.8977]]}}, "notes_on_the_results": {"notes": ["Its moments are too faint for the states to be ranked, so the kind of order isn't decided.", "Through its 3 Te, La1 shares edges with 2 La, and corners with 20 La (La–Te–La 65 to 144°). Through its 3 Te, La2 shares edges with 3 La, and corners with 18 La (La–Te–La 61 to 144°).", "The relaxed crystal is itself among the listed phases, one from Alexandria.", "DFT often gives a metal weak moments that the real one lacks, so this one's may not be real.", "Its states at the Fermi level have no value with spin–orbit coupling, since the ground state and the further runs with it and without it don't all have the same net moment, which may or may not be the coupling's doing."], "on_the_method": {"known_error": "On compounds with a large volume per atom in our tests, it missed measured formation enthalpies by 0.06 eV per atom and volumes by 1.7% on average. Its competing phases and elements may have used any of our builds. Put on one zero, their energies agreed within 0.13 meV per atom in nine of ten, but about one magnetic run in fifty ended in another state."}}, "run_times": {"relaxation_and_ground_state": ["The learned potential PET-MAD, first guess at the structure, which DFT may not use (16 atoms): 12 s on 4 vCPUs (AMD EPYC).", "r²SCAN+rVV10 single point (16 atoms, 24 k-points, spin-polarised): 93 s on 4 vCPUs (Intel Xeon).", "r²SCAN+rVV10 single point, 10 runs (16 atoms): from 17 s (80 k-points, light settings) to 3.5 min (80 k-points, spin-polarised, light settings) on 16 vCPUs, summing to 15 min.", "r²SCAN+rVV10 relaxation, 2 runs (16 atoms, 72 k-points, spin-polarised, 7 steps): 76 s to 3.4 min each on 16 vCPUs.", "r²SCAN+rVV10 single point with band energies (16 atoms, 180 k-points, bands at 111 k-points, spin-polarised): 3.8 min on 16 vCPUs (Intel Xeon).", "r²SCAN+rVV10 single point with density of states, 2 runs (16 atoms, 54 k-points, 432-point k-mesh for the density of states, spin-polarised): 1.9 to 2.5 min each on 16 vCPUs (Intel Xeon).", "r²SCAN+rVV10+SOC single point with density of states (16 atoms, 54 k-points, 432-point k-mesh for the density of states): 10 min on 16 vCPUs (Intel Xeon).", "Together these used 10 vCPU-hours."]}}